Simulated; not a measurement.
{"fragment": "Ti(N(CH3)2)Cl", "formula": "TiC2H6NCl", "face": "TiN(100)", "about": "Part of a network of reactions for the thermal atomic layer deposition of TiN on itself. The slab was cut from the crystal at rev-vdW-DF2's lattice (a = 4.230 Å), and is 6.4 Å thick, with its lowest 50% of atoms held and N and Ti outermost. In rev-vdW-DF2 it had the lowest surface energy of 6 endings with the film's own formula, of 6 low-index faces that aren't polar, each in its smallest cell. In rev-vdW-DF2's tests of this slab with Cl, CO and an adatom, a finer k-mesh than the energies' moved an energy of adsorption by up to 0.03 eV (1.4%), a wider cell (where the site was the same) by 0.010 eV (0.5%), and more held layers by 0.12 eV (6.2%), where the percentages are of those energies' mean size. Its low work function can bring the program's warning of density in the vacuum, but 7.5 Å more vacuum moved the energies of NH₃, NH₂ and Br by under 0.001 eV (0.1% of their binding). Vibrations are taken on a rigid slab, so by the reduced mass the stretch of a bond to one of its N, other than H's, can be a quarter or more too low.", "method": "Plane-wave PAW DFT. rev-vdW-DF2 made the structures and vibrations, from starts that learned potentials proposed, and r²SCAN+rVV10, optB88-vdW and RPBE are single points on those structures. optB88-vdW is close kin to rev-vdW-DF2, so their agreement shows little, and RPBE has no dispersion, so it binds large fragments too weakly. A star marks what is adsorbed. Each fragment is alone in its cell on a clean face, where a film that grows is crowded and rough. Energies are electronic, with no zero-point energy unless they say so. The slab is Ti48N48, with its lowest 48 atoms held, in a cell of 1.07 nm² by 22.5 Å, with a dipole correction. Its k-mesh is 2×2 shifted for structures and 3×3 for energies, which are extrapolated from a Gaussian smearing of 0.2 eV. Each energy had a search for lower electronic states. rev-vdW-DF2's also tested for a magnet, and the other methods have spin only where it found one. Free molecules and solids were relaxed in rev-vdW-DF2 too, in cells and meshes of their own, and each method has one cutoff for them and the slab. Atoms count as bonded within 1.22 times the sum of their covalent radii plus 0.1 Å, and hollows of different stacking aren't told apart. Wavenumbers are with the slab held still, so by the reduced mass the stretch of a bond to one of its atoms is too low, by up to about half where that atom is much the lighter.", "search": "The learned potential PET-MAD relaxed 112 starts, which were made by docking it at random sites. It then tried 96 changes to the lowest. Another learned potential relaxed 144 more starts. DFT relaxed 2 of the proposed structures.", "known_errors": ["Against 9 binding energies of H, O and small molecules on Ru, Rh and Ir, derived from measurements, the mean absolute error was 0.33 eV (29% of the mean size) in rev-vdW-DF2, 0.49 (43%) in r²SCAN+rVV10, 0.33 (29%) in optB88-vdW and 0.29 (25%) in RPBE. In rev-vdW-DF2, all of them were too strong. RPBE's error is mostly that of NH₃ and two alkanes, which it binds too weakly or not at all. In rev-vdW-DF2, 7 differences between them of over 0.2 eV (0.61 on average) were 25% off, and 100% had the right sign. So rev-vdW-DF2 missed our pass mark (0.2 eV and 25%, with differences under 50% off and 85% right in sign). Trends between faces are barely tested. No measured case had a halogen, a precursor or a large ligand, or was on Mo or a compound.", "In all 26 whole reactions that were checked against tabulated enthalpies (of metal halides, carbonyls and RuO₄), all four methods put the way from the gaseous precursor to the film too far uphill, by a mean 1.6 to 1.9 eV a molecule (47% to 57% of the mean size). Their spread doesn't show this error, and how it's shared among the steps is unknown.", "A random 75 early fragments were searched again, about three times as hard and from another seed. In rev-vdW-DF2 that found a state over 0.1 eV lower (3% of a mean formation energy) in 6 of them, by at most 0.8 eV. The larger ones among them had had about 50 to 65 starts on PET-MAD, where later ones have 112."], "formation_energy_eV": {"reaction": "Ti(solid) + 2 CH4(g) + NH3(g) + HCl(g) → Ti(N(CH3)2)Cl* + 3 H2(g)", "rev-vdW-DF2": -1.07, "r²SCAN+rVV10": -1.18, "optB88-vdW": -1.37, "RPBE": 0.67, "range": "2.04 eV, 190% of their mean size (0.30 eV without RPBE)", "signs": "differ, but only by RPBE's"}, "in_rev-vdW-DF2": {"bonded": "Ti to 1 N and 4 Ti; N to 1 Ti; Cl to 1 Ti", "bonds_to_the_slab_Å": {"Ti1–N(s)": [1.88], "Ti1–Ti(s)": [2.86, 2.95, 2.96, 3.0], "N6–Ti(s)": [2.3], "Cl11–Ti(s)": [2.7]}, "own_bonds_Å": {"Ti1–N6": 2.05, "C2–N6": 1.47, "N6–C7": 1.47, "Ti1–Cl11": 2.32}, "bader_charge_e": -0.11, "bader_charges_e": {"Ti1": 1.23, "C2": 0.31, "N6": -1.18, "C7": 0.31, "Cl11": -0.71}, "work_function_eV": {"clean": 3.17, "with_it": 3.35}, "d_band_centre_of_the_bonded_atoms_when_clean_eV": 0.79, "largest_move_of_a_slab_atom_Å": 0.14, "wavenumbers_cm-1": "73 84 94 96 113 122 169 223 229 255 268 331 374 408 511 902 1022 1058 1099 1107 1205 1368 1392 1413 1426 1439 1453 2817 2825 2897 2901 3008 3013", "structure_Å": "Ti1 0.00 0.00 1.88; C2 2.79 -0.66 2.88; H3 2.70 -0.65 3.98; H4 3.87 -0.50 2.64; H5 2.50 -1.65 2.50; N6 1.97 0.40 2.26; C7 2.33 1.68 2.88; H8 2.25 1.64 3.98; H9 1.68 2.48 2.51; H10 3.39 1.95 2.64; Cl11 -2.15 -0.42 2.63; Ti(s) 0.34 -2.17 -0.09; Ti(s) -0.52 2.15 -0.09; Ti(s) 2.08 0.42 -0.04; Ti(s) -2.24 -0.44 -0.07; N(s) -0.08 -0.01 0.00"}, "run_times": ["a search for a fragment's poses with the learned potential PET-MAD (107 atoms): 647 s on 16 vCPUs (AMD EPYC).", "relaxations with a learned potential, and not DFT (107 atoms): 18 s on one shared H100.", "rev-vdW-DF2 relaxation of a slab, 3 runs (96 to 107 atoms): 72 to 664 s each on 16 vCPUs (AMD EPYC, Intel Xeon).", "rev-vdW-DF2 single point on a slab, with a search for lower electronic states, 3 runs (96 to 107 atoms): 50 to 546 s each on 16 vCPUs (AMD EPYC, Intel Xeon).", "r²SCAN+rVV10 single point on a slab, with a search for lower electronic states, 2 runs (96 to 107 atoms): 131 to 192 s each on 16 vCPUs (AMD EPYC).", "optB88-vdW single point on a slab, with a search for lower electronic states, 2 runs (96 to 107 atoms): 55 to 105 s each on 16 vCPUs (AMD EPYC, Intel Xeon).", "RPBE single point on a slab, with a search for lower electronic states, 2 runs (96 to 107 atoms): 47 to 72 s each on 16 vCPUs (AMD EPYC, Intel Xeon).", "rev-vdW-DF2 force constants of an adsorbate by finite differences in the DFT code, 2 runs (107 atoms): 470 to 625 s each on 16 vCPUs (AMD EPYC, Intel Xeon)."]}